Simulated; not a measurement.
{"formula": "VPdAu6", "space_group": "P4/mmm", "property": "relaxed structure and formation energy", "method": {"name": "r²SCAN", "program": "our DFT code", "known_error": "On magnetic metals in our tests, it missed measured formation enthalpies by 0.08 eV per atom and volumes by 2% on average. Its competing phases and elements may have used any of our builds. Put on one zero, their energies agreed within 0.13 meV per atom in nine of ten, but about one magnetic run in fifty ended in another state."}, "notes": ["A learned potential took the relaxation's first steps, and DFT finished it. No distortion of lower symmetry was looked for, except any that an order of spins or orbitals brings, so the crystal may be unstable against one.", "The values with spin–orbit coupling rest on a further run, with no atom moved and the spins started along c. All the others leave it out. In our tests on six compounds, our DFT code and VASP differed by 0.01 eV per atom on average in the coupling's effect on the formation energy.", "The hull is built from a list of measured and predicted phases of these elements, in the same method. Most of those were relaxed by a learned potential and then loosely by DFT, which in a few left the potential's cell as it was.", "In our tests the cohesive energies of 22 transition metals missed by 0.4 eV per atom on average, and a compound carries its elements' errors in proportion.", "The states at the Fermi level are averaged over about 0.1 eV.", "A label such as Au1 counts that element's sites, in the structure's order.", "The formation energy is relative to bcc V, fcc Pd (ferromagnetic in r²SCAN, unlike the real metal; the moments lower that metal by about 10 meV per Pd atom) and fcc Au.", "Our list of phases has no other structure of this formula, so none was compared.", "r²SCAN can give a metal moments that are too large, or that the real one lacks, and can choose the wrong order."], "caution": "Some of these results are doubtful; see the notes after them.", "values": {"formation_energy_eV_per_atom": -0.056, "energy_above_hull_meV_per_atom": 58, "cohesive_energy_eV_per_atom": 3.72, "band_gap_eV": 0.0, "states_at_fermi_level_per_eV_per_atom": 0.58, "unenhanced_sommerfeld_coefficient_mJ_per_K2_per_mol_of_atoms": 1.37, "density_g_per_cm3": 16.39, "volume_Å3_per_atom": 16.96, "magnetic_order": "antiferromagnetic", "kind_of_order_is_decided_in_this_method": true, "net_moment_μB_per_formula_unit": 0.0, "formation_energy_with_spin_orbit_eV_per_atom": -0.068, "band_gap_with_spin_orbit_eV": 0.0, "states_at_fermi_level_with_spin_orbit_per_eV_per_atom": 0.61, "dimensions_of_bonding": 3, "is_polar": false, "nearest_neighbours_Å": {"V–Au": 2.83, "Au–Au": 2.86, "Pd–Au": 2.88}, "neighbours": {"V": "12 Au (8 at 2.83 and 4 at 2.95 Å) [cuboctahedron]", "Pd": "12 Au (8 at 2.88 and 4 at 2.95 Å) [cuboctahedron]", "Au1": "8 Au at 2.86 Å, 2 V at 2.95 Å and 2 Pd at 2.95 Å [cuboctahedron]", "Au2": "2 V at 2.83 Å, 8 Au (4 at 2.86, 2 at 2.90 and 2 at 2.99 Å) and 2 Pd at 2.88 Å [cuboctahedron]"}, "shortest_distances_of_other_pairs_Å": {"V–V": 3.9, "Pd–Pd": 3.9}, "lowest_mixture_of_other_formulas": [{"formula": "VAu3", "space_group": "P4/mmm", "share_of_atoms": 0.5, "formation_energy_eV_per_atom": -0.134, "structure_is_from": "Alexandria"}, {"formula": "PdAu3", "space_group": "P4/mmm", "share_of_atoms": 0.5, "formation_energy_eV_per_atom": -0.094, "structure_is_by_analogy": true}], "energy_above_that_mixture_meV_per_atom": 58}, "structure": {"cell": {"a": 5.898, "c": 3.902}, "sites": [["V", "1a", 0, 0, 0], ["Pd", "1c", 0.5, 0.5, 0], ["Au", "2f", 0, 0.5, 0], ["Au", "4k", 0.2462, 0.2462, 0.5]], "relaxed_in": "r²SCAN", "before_relaxation": {"source": "a calculated one from the Alexandria database", "space_group": "P4/mmm", "cell": {"a": 5.931, "c": 3.949}, "sites": [["V", "1a", 0, 0, 0], ["Pd", "1c", 0.5, 0.5, 0], ["Au", "2f", 0, 0.5, 0], ["Au", "4k", 0.2461, 0.2461, 0.5]]}}, "notes_on_the_results": {"notes": ["In its magnetic order, a distortion strains the crystal by up to 0.6%, which is averaged out in the structure that is given."]}, "run_times": {"relaxation_and_ground_state": ["The learned potential PET-OMat, first guess at the structure, which DFT may not use (8 atoms): 6 s on 4 vCPUs (Intel Xeon).", "Our DFT code, r²SCAN single point, 6 runs: from 10 s (8 atoms, 320 k-points, light settings) to 36 s (8 atoms, 648 k-points, spin-polarised) on 4 vCPUs (AMD EPYC), summing to 2.1 min.", "Our DFT code, r²SCAN single point, 6 runs (spin-polarised): from 15 s (16 atoms, 192 k-points, light settings) to 44 s (32 atoms, 80 k-points, light settings) on 16 vCPUs (AMD EPYC), summing to 2.4 min.", "Our DFT code, r²SCAN relaxation, 2 runs (spin-polarised, 5 steps): 15 s (8 atoms, 300 k-points) and 34 s (16 atoms, 160 k-points) on 16 vCPUs (AMD EPYC).", "Our DFT code, r²SCAN single point (16 atoms, 192 k-points, spin-polarised, light settings): 18 s on 16 vCPUs (AMD EPYC).", "Our DFT code, r²SCAN single point with band energies (16 atoms, 360 k-points, bands at 138 k-points, spin-polarised): 2.6 min on 16 vCPUs (Intel Xeon).", "Our DFT code, r²SCAN single point with density of states (16 atoms, 64 k-points, 512-point k-mesh for the density of states, spin-polarised): 68 s on 16 vCPUs (Intel Xeon).", "Our DFT code, r²SCAN+SOC single point with density of states (16 atoms, 64 k-points, 512-point k-mesh for the density of states): 1.8 min on 16 vCPUs (AMD EPYC).", "Together these used 2.5 vCPU-hours."]}}